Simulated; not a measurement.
{"material": "amorphous Cu₄₃B₃₀Ni₁₆Zr₁₁", "nominal_atomic_percent": {"B": 30.0, "Cu": 43.0, "Ni": 16.0, "Zr": 11.0}, "how_its_cells_were_made": "The learned potential PET-MAD-S 1.6 cooled 6 melts of about 100 atoms (starting temperature 2900 to 3200 K) at 81 to 87 K/ps, with its pressure corrected to DFT's, to 45% of their starting temperature, and then to 300 K in a few ps. VASP, in r²SCAN at one k-point, without spin, then relaxed each glass's atoms and volume at 0 K. So fast a quench leaves more disorder than a real glass has, and the composition may really crystallise or unmix.", "cell": "Number 4 of 6. One cell's values scatter about the glass's.", "atoms_in_the_cell": {"B": 30, "Cu": 44, "Ni": 16, "Zr": 11}, "structure": {"method": "A learned potential's quench, relaxed in r²SCAN by VASP.", "cubic_cell_side_angstrom": 10.33, "positions_angstrom": {"B": [[5.74, 3.57, 2.44], [9.84, 2.27, 6.12], [8.35, 8.24, 9.87], [4.69, 1.57, 9.5], [0.8, 2.46, 7.34], [4.26, 0.85, 0.65], [3.6, 0.97, 5.65], [1.83, 10.26, 9.15], [7.68, 8.89, 5.79], [4.74, 2.84, 8.36], [0.7, 6.19, 7.1], [6.35, 4.84, 5.49], [0.69, 9.85, 7.85], [2.0, 8.17, 3.22], [5.4, 1.52, 5.43], [9.46, 5.44, 6.73], [0.83, 1.49, 2.18], [7.03, 8.62, 4.26], [3.96, 2.59, 5.09], [10.19, 0.52, 1.21], [0.46, 7.54, 3.62], [4.73, 9.26, 7.77], [0.65, 6.29, 0.42], [4.62, 9.61, 1.29], [9.9, 7.61, 10.16], [2.87, 1.16, 9.88], [3.74, 4.27, 7.75], [5.56, 7.12, 2.58], [7.1, 0.74, 1.82], [6.96, 2.32, 2.6]], "Cu": [[1.36, 0.97, 5.99], [4.36, 3.98, 1.03], [2.24, 1.56, 3.75], [9.04, 2.1, 2.17], [5.38, 7.27, 4.67], [6.81, 2.08, 8.7], [4.57, 7.5, 8.72], [10.22, 1.8, 4.24], [6.32, 8.11, 7.11], [7.27, 0.04, 7.15], [3.61, 5.52, 9.46], [3.88, 7.99, 6.43], [1.96, 4.59, 0.69], [6.91, 6.74, 9.14], [5.27, 5.84, 7.12], [3.45, 3.63, 3.29], [0.83, 3.47, 2.72], [4.19, 4.83, 5.19], [2.93, 6.78, 4.58], [9.94, 4.45, 0.86], [5.83, 4.43, 9.19], [9.53, 10.25, 6.01], [5.38, 9.73, 5.37], [7.66, 2.35, 6.45], [7.52, 4.9, 7.36], [9.9, 5.67, 8.95], [4.96, 7.73, 0.66], [1.55, 4.32, 8.29], [8.41, 6.34, 0.64], [2.68, 6.95, 0.95], [4.01, 5.84, 2.58], [3.0, 9.68, 4.52], [6.08, 5.68, 1.03], [7.62, 6.58, 5.58], [7.52, 6.98, 3.01], [8.21, 3.82, 9.66], [9.13, 8.27, 4.5], [9.59, 5.92, 2.76], [7.75, 4.21, 1.88], [9.28, 1.16, 8.06], [8.4, 1.18, 0.09], [1.59, 5.7, 2.98], [0.41, 9.88, 3.48], [5.02, 0.93, 7.45]], "Ni": [[0.01, 6.14, 5.08], [2.76, 5.97, 7.03], [2.99, 2.43, 7.08], [2.86, 10.04, 7.32], [3.92, 8.37, 2.78], [6.11, 5.24, 3.55], [5.42, 3.35, 6.65], [6.23, 9.17, 2.51], [2.71, 2.17, 1.4], [9.57, 3.63, 7.55], [5.99, 2.16, 0.75], [3.22, 3.08, 9.5], [6.07, 3.06, 4.38], [0.61, 7.81, 1.66], [3.83, 9.7, 9.54], [10.21, 9.67, 9.78]], "Zr": [[1.23, 8.39, 5.87], [4.79, 1.07, 3.0], [1.49, 4.07, 5.55], [7.63, 0.67, 4.27], [6.48, 9.78, 9.76], [1.77, 7.71, 8.86], [8.64, 4.05, 4.58], [9.17, 8.04, 7.64], [2.12, 9.93, 1.33], [8.68, 9.05, 1.71], [0.67, 2.16, 9.9]]}}, "density": {"method": "The volume that VASP's r²SCAN gave after the learned potential's quench.", "known_error": "Against 31 measured amorphous metals it was 3% high on average, and its root-mean-square error in a change was 9%.", "g_per_cm3": 7.63}, "resistivity": {"method": "Calculated by the Kubo–Greenwood formula, in r²SCAN without spin, by our plane-wave PAW DFT code, at 500 eV on a shifted 3×3×3 mesh. The formula's delta function is broadened to a half-width of 0.1 eV at 1/e of its height. The conductivity is averaged over the axes. The structure is VASP's relaxed one, with no thermal motion, so the temperature enters only by the Fermi function. Spin–orbit coupling, localisation beyond the cell, and a real sample's impurities, voids and surfaces are left out.", "known_error": "It narrowly missed our bar on 93 measured amorphous metals with under 40% of Mn, Fe and Co. It was about 10% low on average, and the root-mean-square error of the logarithm was 26% (32% among films), against 53% for one constant. By a split made afterwards, the 71 that are based on transition metals give 21% against 28%, with 83% of clearly different pairs in the right order, where our bar is 85%. All ten that measure over 300 µΩ cm came out at 0.4 to 0.7 of that. Only one of the 93 held nitrogen, and none was a boride or phosphide of an early transition metal.", "at_300_k_microohm_cm": 175.0, "at_other_broadenings_microohm_cm": {"0.05 eV": 171.0, "0.2 eV": 171.0, "0.4 eV": 168.0}, "notes_on_the_results": {"cautions": ["Among the checked alloys that were calculated at 100 to 200 µΩ cm, one constant did as well as this method (22%), so a small difference from another such alloy may not be real."]}}, "density_of_states": {"method": "Our sums over the same levels, in r²SCAN without spin, by our plane-wave PAW DFT code, each broadened by exp(−x²/s²) with s = 0.15 eV, and counting both spins.", "known_error": "It wasn't checked against measurements. A measured Sommerfeld coefficient is larger than the bare one, by the electrons' coupling to vibrations and spins.", "at_the_fermi_level_per_ev_and_atom": 0.36}, "run_times": ["r²SCAN ground state and Kubo–Greenwood sums in our DFT code (101 atoms): 175 s on 16 vCPUs (AMD EPYC)."]}